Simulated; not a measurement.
{"formula": "C7H3NO4Pb", "space_group": "P2_1/c", "property": "spin–orbit splittings at the band edges", "method": {"name": "r²SCAN with spin–orbit coupling", "program": "dft", "known_error": "In our tests on 11 semiconductors with no atom heavier than tellurium, r²SCAN's split-off energies were typically 5% under the measured ones (in Carrier and Wei, arXiv:cond-mat/0403409), while its gaps are usually too narrow, and its spin splittings have had only one test against measurement (Sakano et al., arXiv:1205.3005)."}, "notes": ["The bands, and so the gap, were made self-consistent with spin–orbit coupling, with no atom moved.", "The crystal has an inversion, which with time reversal keeps every level twofold, so no band's spins are split.", "Coordinates of k are in the reciprocal axes of the conventional cell.", "The remaining notes are on the crystal's structure and ground state.", "The gap in r²SCAN+rVV10 is typically 20 to 30% too narrow, by our tests."], "structure": {"cell": {"a": 11.535, "b": 4.436, "c": 14.106, "beta": 89.76}, "sites": [["Pb", "4e", 0.1066, 0.0257, 0.3588], ["C", "4e", 0.1123, 0.1556, 0.1237], ["C", "4e", 0.2223, 0.5241, 0.6326], ["C", "4e", 0.2716, 0.0666, 0.9603], ["C", "4e", 0.2986, 0.5583, 0.5565], ["C", "4e", 0.3398, 0.6975, 0.2312], ["C", "4e", 0.4002, 0.7204, 0.571], ["C", "4e", 0.4213, 0.6563, 0.1595], ["O", "4e", 0.0349, 0.1086, 0.1869], ["O", "4e", 0.1015, 0.1579, 0.5582], ["O", "4e", 0.1923, 0.5665, 0.4136], ["O", "4e", 0.3254, 0.21, 0.4303], ["N", "4e", 0.2426, 0.6451, 0.718], ["H", "4e", 0.3518, 0.6008, 0.301], ["H", "4e", 0.462, 0.7479, 0.014], ["H", "4e", 0.5002, 0.5316, 0.1727]], "relaxed_in": "r²SCAN+rVV10", "starting_structure": "a measured one from the Crystallography Open Database"}, "values": {"r²SCAN_gap_without_the_coupling_eV": 3.11, "r²SCAN_gap_with_the_coupling_eV": 3.09, "valence_top_at": "near k = (0.5, 0.35, 0)", "conduction_bottom_at": "Γ", "valence_spin_splitting_meV": 0, "valence_spin_splitting_coefficient_α_eV_Å": 0, "conduction_spin_splitting_meV": 0, "conduction_spin_splitting_coefficient_α_eV_Å": 0}, "ground_state": {"method": "r²SCAN+rVV10", "program": "dft", "energy_above_hull_meV_per_atom": 205, "magnetic_order": "none"}, "notes_on_the_results": {"notes": ["Without the coupling, neither edge is a threefold level that lies clear of the other bands, so no split-off energy is given."]}, "run_times": {"this_property": ["r²SCAN single point, 2 runs (64 atoms): 10 s (12 k-points) and 18 s (56 k-points) on 16 vCPUs (AMD EPYC).", "r²SCAN single point with band energies, 3 runs (64 atoms, 12 k-points): from 14 s (bands at 15 k-points) to 29 s (bands at 53 k-points) on 16 vCPUs (AMD EPYC), summing to 70 s.", "r²SCAN+SOC single point with band energies (64 atoms, 12 k-points, with a search for the band edges over many further k-points): 41 s on 16 vCPUs (AMD EPYC).", "Together these used 37 vCPU-minutes."]}}